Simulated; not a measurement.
{"formula": "CaSO4", "space_group": "Cmcm", "property": "point defect", "of": {"defect": "O vacancy", "site": ["O", "8f", 0, 0.2036, 0.5813]}, "method": {"name": "r²SCAN supercell at one k-point, searched from several starting structures in PBEsol, corrected for its size, and set against HSE06's band edges", "program": "VASP 6.6.1, with our DFT code for the band edges and the permittivity, and pydefect 0.10.1 for the correction", "known_error": "Seven anion vacancies' levels were 0.6 eV from measured ones on average; formation energies were 0.5 eV off for Schottky and Frenkel pairs, nearly all in halides, and a like calculation of neutral oxygen vacancies was 0.8 eV off."}, "notes": ["Only the nearest neighbours are listed, so longer bonds may be left out.", "The remaining notes are on the crystal's structure and ground state.", "The gap in r²SCAN is typically 20 to 30% too narrow, by our tests."], "caution": "Some of these results are doubtful; see the notes after them.", "values": {"stable_charges": null, "transition_levels": null, "formation_energy_with_fermi_level_at_valence_band_top_eV": null, "formation_energy_with_fermi_level_in_mid_gap_eV": null}, "structure": {"cell": {"a": 7.005, "b": 6.203, "c": 7.011}, "sites": [["Ca", "4c", 0, 0.1495, 0.25], ["S", "4c", 0, 0.6531, 0.25], ["O", "8f", 0, 0.2036, 0.5813], ["O", "8g", 0.1702, 0.512, 0.25]], "relaxed_in": "r²SCAN", "starting_structure": "a measured one from the Crystallography Open Database"}, "ground_state": {"method": "r²SCAN", "program": "our DFT code", "energy_above_hull_meV_per_atom": 0, "magnetic_order": "none"}, "notes_on_the_results": {"notes": ["Charges from +2 to −4 were calculated, in a supercell of 72 atoms whose images lie 9.9 Å apart. There, at one mean-value k-point, away from Γ, VASP relaxed 15 defect structures with PBEsol, and then, with r²SCAN, the best at each charge that the defect held. A relaxation stops, often at its first step in the second functional, once it is predicted to gain under 4 meV more in the first or 8 meV in the second, and that gain is counted. One that runs out of steps may have up to 50 meV left. The size correction (after Kumagai and Oba) uses a static permittivity of 5.8 to 7.3 by axis. Of two sites it is on the one that is lowest at a charge of +2, by 0.72 eV in PBEsol. Its other charges were started only there, and on another site its levels may differ.", "The band edges are HSE06's, by our DFT code, 8.1 eV apart. Aligned by the mean electrostatic potential, HSE06's valence-band top lies 0.83 eV below r²SCAN's, and its conduction-band bottom 0.36 eV above r²SCAN's, whose gap is 6.90 eV with the supercell's settings. Unless it is said below, a deep level stays put while those edges move, so its depth changes by that edge's shift.", "The defect's levels aren't settled, since at a charge of −4 the whole cell rearranged. Started from the same rearrangement, the perfect supercell gains nothing that matters in PBEsol, so the rearrangement is the defect's own, and reaches too far for this cell.", "The study goes on without counting those runs of the defect, so none of the numbers below is settled. That leaves no calculated state at a charge of −4, though one there may be stable. It may lie far lower, so any formation energy below may be far too high, and any charge beyond those that were calculated is a guess. As the Fermi level rises through the gap, the defect's charge goes from +2 to +1, then 0, then −2, then −3. (+2/+1) lies 1.70 eV above the valence-band top and 6.39 eV below the conduction-band bottom. (+1/0) lies 1.73 eV above the valence-band top and 6.37 eV below the conduction-band bottom. (0/−2) lies 6.02 eV above the valence-band top and 2.07 eV below the conduction-band bottom. It takes more than one electron at once (negative U), and there the charge −1 lies 1.00 eV higher. (−2/−3) lies 7.87 eV above the valence-band top and 0.22 eV below the conduction-band bottom.", "At a charge of +2, one O atom nearby moves 1.1 Å towards the site, and then has 2 S at 1.65 to 1.72 Å, while one other O atom moves 0.7 Å towards the site. At a charge of +1, with one unpaired electron and 97% of the atoms' spin on one S and three O, its nearest S (at first 1.48 Å away) moves about 0.05 Å outwards. At a charge of 0, its nearest S (at first 1.48 Å away) moves about 0.2 Å inwards. At a charge of −2, one Ca atom nearby moves 1.2 Å towards the site, and then has 5 O at 2.24 to 2.66 Å. At a charge of −3, with one unpaired electron and 78% of the atoms' spin on one S and one O, one Ca atom nearby moves 1.3 Å towards the site, and then has 4 O at 2.11 to 2.34 Å.", "Formation energy, not settled: 0.91 eV with the Fermi level in mid-gap (−2.52 eV at the valence-band top and −3.46 eV at the conduction-band bottom), under the conditions of growth that favour the defect most, with a chemical potential, counted from the element at 0 K, of −2.36 eV for O, in equilibrium with solid CaS from the Materials Project. Under the conditions that favour it least, it costs 1.26 eV more. Where the energy is below zero, the defect would form until it had moved the Fermi level.", "At a charge of +1 the defect can capture an electron from the conduction-band bottom, which frees 6.37 eV. Its luminescence isn't settled, since its levels aren't, so these numbers are only for information. The atoms then move, by 2.7 amu^½ Å in mass-weighted distance, and give 1.82 eV to phonons, so the emission peaks at 4.55 eV. Of that relaxation, 0.46 eV is the correction for the cell's size, mostly for the ions' polarisation beyond it. The motion and its forces are only those within the cell. By the forces that set off that motion, the phonons' mean energy is 89 meV, and so the Huang–Rhys factor is 21. That makes the band 0.95 eV wide at half its height in the cold, and 0.98 eV at 300 K. The two states' parabolas cross 2.8 eV up, which is the classical barrier to capture without light. Any error in HSE06's gap passes into these energies.", "At a charge of −4 at least one starting structure didn't settle, or rearranged the whole cell, and is left out. That near the conduction-band bottom, and at so high a charge, (−2/−3) may not lie in the gap at all, given the error of the correction for the cell's size. At a charge of −3 the defect has more electrons than its kind usually holds. The extra electrons may be trapped on the host's atoms beside it, and no run shows whether they would be lower if trapped far away.", "These further numbers aren't settled. A state at a charge of −4 isn't counted, since the whole cell rearranged. If it is counted, then by r²SCAN's own states, at +2, +1, 0, −1, −2, −3 and −4, (−2/−4) lies 1.26 eV below the conduction-band bottom."]}, "run_times": {"this_property": ["Our DFT code, r²SCAN single point (12 atoms, 72 k-points): 7 s on 4 vCPUs (AMD EPYC).", "Our DFT code, HSE06 single point (12 atoms, 32 k-points): 12 s on 16 vCPUs (AMD EPYC).", "Our DFT code, r²SCAN single point with band energies (12 atoms, 108 k-points, bands at 4 k-points): 8 s on 4 vCPUs (AMD EPYC).", "Our DFT code, r²SCAN DFPT Γ-point phonons, permittivity and Born charges with their ground state (12 atoms, 72 k-points, further k-points of its own for the field's response): 16 s on 16 vCPUs (AMD EPYC).", "pydefect, finite-size charge corrections, 19 runs: 2 to 3 s each on 4 vCPUs, summing to 42 s.", "Its runs, timed or not, include those on the perfect crystal, and any on an element, but not those behind its hull of competing phases."]}}